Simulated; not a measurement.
{"formula": "CsPbI3", "space_group": "Pm-3m", "property": "spin–orbit splittings at the band edges", "method": {"name": "r²SCAN with spin–orbit coupling", "program": "dft", "known_error": "In our tests on 11 semiconductors with no atom heavier than tellurium, r²SCAN's split-off energies were typically 5% under the measured ones (in Carrier and Wei, arXiv:cond-mat/0403409), while its gaps are usually too narrow, and its spin splittings have had only one test against measurement (Sakano et al., arXiv:1205.3005)."}, "notes": ["The bands, and so the gap, were made self-consistent with spin–orbit coupling, with no atom moved.", "The crystal has an inversion, which with time reversal keeps every level twofold, so no band's spins are split.", "The remaining notes are on the crystal's structure and ground state.", "A real form can lie above another if it is made at high pressure or temperature. DFT can also misrank two forms, as r²SCAN puts rutile above anatase, and hcp Co above bcc.", "The ground state's two gaps alone don't show whether spin–orbit coupling has inverted the bands.", "Without spin–orbit coupling, the gap in r²SCAN+rVV10 of a compound of Pb, Bi or Po can be far wider than the real one, as it is in PbTe and Bi₂Te₃.", "With spin–orbit coupling a gap in r²SCAN+rVV10 is usually too narrow, unless the bands are inverted, so it needn't be nearer the real one than the gap without."], "structure": {"cell": {"a": 6.269}, "sites": [["Cs", "1a", 0, 0, 0], ["Pb", "1b", 0.5, 0.5, 0.5], ["I", "3c", 0, 0.5, 0.5]], "relaxed_in": "r²SCAN+rVV10", "starting_structure": "a calculated one from the Materials Project"}, "values": {"r²SCAN_gap_without_the_coupling_eV": 1.6, "r²SCAN_gap_with_the_coupling_eV": 0.29, "valence_top_at": "R", "conduction_bottom_at": "R", "valence_spin_splitting_meV": 0, "valence_spin_splitting_coefficient_α_eV_Å": 0, "conduction_split_off_energy_eV": 1.63, "conduction_spin_splitting_meV": 0, "conduction_spin_splitting_coefficient_α_eV_Å": 0}, "ground_state": {"method": "r²SCAN+rVV10", "program": "dft", "energy_above_hull_meV_per_atom": 59, "magnetic_order": "none"}, "notes_on_the_results": {"notes": ["Without the coupling, the conduction edge at R is a threefold level. With it, the edge there is twofold, counting spins, and a fourfold level lies 1.63 eV higher, which is the split-off energy.", "Without the coupling, the valence edge isn't a threefold level that lies clear of the other bands, so it gets no split-off energy.", "The remaining notes are on the crystal's structure and ground state.", "The crystal lies 59 meV per atom above another structure of this formula, a measured one (COD 4127358) in space group Pnma."]}, "run_times": {"this_property": ["r²SCAN single point, 2 runs (5 atoms): 5 s (54 k-points) and 10 s (256 k-points) on 4 vCPUs (AMD EPYC).", "r²SCAN single point with band energies, 2 runs (5 atoms, 54 k-points): 6 s (bands at 2 k-points) and 7 s (bands at 19 k-points) on 4 vCPUs (AMD EPYC).", "r²SCAN+SOC single point with band energies (5 atoms, 54 k-points, with a search for the band edges over many further k-points): 6 s on 16 vCPUs (AMD EPYC).", "Together these used 3.5 vCPU-minutes."]}}